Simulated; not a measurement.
{"formula": "RbNaZn2F6", "space_group": "P4/mmm", "property": "band gap", "method": {"name": "HSE06, without phonons or spin–orbit coupling, but for the values that name the coupling", "program": "dft"}, "notes": ["HSE06's band edges were sought on its k-mesh, at points where the ground state's bands lie at or near their edges, and where its own levels pointed to a narrower gap. So a place that symmetry doesn't fix is usually taken from those bands, and is only rough.", "Coordinates of k are in the reciprocal axes of the conventional cell."], "structure": {"cell": {"a": 4.045, "c": 8.07}, "sites": [["Rb", "1a", 0, 0, 0], ["Na", "1b", 0, 0, 0.5], ["Zn", "2h", 0.5, 0.5, 0.2551], ["F", "1c", 0.5, 0.5, 0], ["F", "1d", 0.5, 0.5, 0.5], ["F", "4i", 0, 0.5, 0.2634]], "relaxed_in": "r²SCAN", "starting_structure": "a calculated one, made by putting other elements into a structure from the Materials Project or the Crystallography Open Database and relaxing it with the learned potential PET-OMat"}, "values": {"band_gap_eV": 6.09, "gap_type": "indirect", "valence_top_at": "M", "conduction_bottom_at": "Γ", "least_direct_gap_eV": 7.73, "least_direct_gap_at": "near k = (0.08, 0, 0)", "band_gap_with_spin_orbit_eV": 6.09}, "ground_state": {"method": "r²SCAN", "program": "dft", "energy_above_hull_meV_per_atom": 38, "band_gap_eV": 4.4, "magnetic_order": "none"}, "notes_on_the_results": {"notes": ["Spin–orbit coupling doesn't change the gap in r²SCAN on this structure, and so is taken not to change HSE06's."], "on_the_method": {"known_error": "In our tests on 19 halides to which it gave over 6 eV, HSE06 was 2 eV narrower than the measured gap on average."}}, "run_times": {"this_property": ["HSE06 single point with band energies (10 atoms, 75 k-points, bands at 4 k-points): 13 s on 16 vCPUs (Intel Xeon).", "r²SCAN+SOC single point with band energies (10 atoms, 64 k-points, with a search for the band edges over many further k-points): 8 s on 16 vCPUs (Intel Xeon).", "Together these used 5.6 vCPU-minutes.", "Of these, the runs added for a study of the band edges with spin–orbit coupling (methods run: r²SCAN+SOC) used 2.1 vCPU-minutes.", "A calculation may also rest on runs that weren't added for it."]}}